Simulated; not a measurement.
{"formula": "LaNi2SnN", "space_group": "Cmcm", "property": "Mössbauer parameters", "of": {"nucleus": "119Sn"}, "method": {"name": "r²SCAN", "program": "dft", "known_error": "In our tests its isomer shifts missed 27 measured ones by 0.12 mm/s on average, and its splittings were typically a quarter off, and too large for tin(II)."}, "notes": ["The parameters are for atoms at rest. Velocities are for the γ ray of 23.87 keV. The splitting has the sign of eQVzz, for the excited level's tabulated quadrupole moment Q of −132 mb (Stone, IAEA, INDC(NDS)-0833, 2021).", "The isomer shift is against CaSnO₃ or SnO₂, from the density at the nucleus by a straight line that is fitted to the measured shifts of 27 sites. How well it ranks similar crystals hasn't been tested.", "Spin–orbit coupling is left out, which can move the gradients at and beside Sn. In our tests it moved some heavy elements' by next to nothing, and Bi's in Bi₂Se₃ by over half.", "Where the asymmetry is near 1, the signs and Vzz's axis say little."], "values": {"sites": {"Sn": {"isomer_shift_mm_per_s": 1.75, "quadrupole_splitting_mm_per_s": 0.39, "Vzz_1e21_V_per_m2": -4.14, "asymmetry": 0.92, "Vzz_axis": "along c"}}}, "structure": {"cell": {"a": 3.737, "b": 12.169, "c": 7.192}, "sites": [["La", "4c", 0, 0.4665, 0.25], ["Ni", "8f", 0, 0.1513, 0.0494], ["Sn", "4c", 0, 0.7346, 0.25], ["N", "4a", 0, 0, 0]], "relaxed_in": "r²SCAN", "starting_structure": "a calculated one from the Alexandria database"}, "ground_state": {"method": "r²SCAN", "program": "dft", "energy_above_hull_meV_per_atom": 94, "magnetic_order": "none"}, "notes_on_the_results": {"notes": ["By Löwdin's projections, Sn's valence shell holds 1.45 s and 3.04 p electrons, of which the p orbital along the axis of Vzz holds 1.07 electrons, and the two across it 0.98 each on average. These counts move charge from anions to cations, so they compare only between sites with like neighbours, and to about 0.03 electron. In our tests an imbalance of under 0.2 electron followed the gradient poorly. In a few test crystals an s electron was worth about +3.6 mm/s of shift, and a p electron −0.4."]}, "run_times": {"this_property": ["r²SCAN single point with electric field gradients, 2 runs (10 atoms): 25 s (1,152 k-points) and 56 s (2,400 k-points) on 16 vCPUs (Intel Xeon).", "r²SCAN single point (10 atoms, 540 k-points): 64 s on 4 vCPUs (Intel Xeon).", "Together these used 26 vCPU-minutes."]}}